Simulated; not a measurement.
{"formula": "InP", "space_group": "F-43m", "property": "barrier to an ion's migration", "of": {"ion": "P", "charge": -3, "mechanism": "vacancy", "path": "the easiest"}, "method": {"name": "r²SCAN+rVV10 in a supercell, on paths from nudged elastic bands in the learned potential PET-MAD", "program": "The DFT code, with UPET 0.3.1 and ASE 3.30 for the paths", "known_error": "Ions with a charge of over 2, whose supercells err more, weren't tested against measurements, but plain r²SCAN missed 15 measured barriers of other vacancies by 0.12 eV on average."}, "caution": "The crystal's structure or ground state is in some doubt; see the notes after the results.", "values": {"barrier_eV": null}, "structure": {"cell": {"a": 5.886}, "sites": [["In", "4a", 0, 0, 0], ["P", "4c", 0.25, 0.25, 0.25]], "relaxed_in": "r²SCAN+rVV10", "starting_structure": "a measured one from the Crystallography Open Database"}, "ground_state": {"method": "r²SCAN+rVV10", "program": "dft", "energy_above_hull_meV_per_atom": 0, "magnetic_order": "none"}, "notes_on_the_results": {"notes": ["No barrier is given, since with the charge of P as a simple ion, the vacancy's supercell has an empty level that is no higher than the top of the crystal's valence band, so the vacancy wouldn't keep that charge in r²SCAN+rVV10.", "The search ran in the learned potential PET-MAD, in a supercell of 54 atoms that repeats every 12.5 Å, with the crystal's lattice held. The vacancy is made by removing P³⁻, against a uniform background charge. A real vacancy may take a lower charge than that.", "Energies are counted from the vacancy's lowest form, and the potential's values, in the same supercell, are in brackets. Those come from structures that the potential relaxed and DFT didn't. The hop calculated in r²SCAN+rVV10 is one of 4.16 Å along ⟨110⟩, with its saddle at 1.19 eV (2.18).", "DFT's steps broke off before they had settled the saddle at 1.19 eV, so that energy is only the last step's, and is no result. The potential's own energies, on structures that it relaxed and DFT didn't, give 2.18 eV in this supercell. Taken as they stand, DFT's give a path in all three directions at 1.19 eV. That figure comes from a run that broke down, so it is no result.", "In the supercell the potential has 2.18 eV for the saddle that limits its own easiest path, and on the same structures, with no atom moved, a second potential, PET-OMat, has 1.76 eV.", "The remaining notes are on the crystal's structure and ground state.", "At its size, the gap in r²SCAN+rVV10 is typically 20 to 40% too narrow, by our tests, and can be under half the real one."]}, "run_times": {"this_property": ["The learned potential PET-MAD, relaxations and nudged elastic bands for a vacancy's hops (53 atoms, at least 1 path, minima and saddles relaxed again with 323 atoms): 2.8 min on 16 vCPUs (AMD EPYC).", "The learned potential PET-MAD, finite-difference Hessian to precondition DFT's steps, 2 runs (53 atoms): 33 s each on 4 vCPUs (AMD EPYC).", "r²SCAN+rVV10 single point, 15 runs (53 atoms, 1 k-point, charged cell): 95 s to 7.8 min each on 4 vCPUs, summing to 38 min.", "Together these used 3.4 vCPU-hours."]}}